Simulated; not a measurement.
{"formula": "NiRhGa2", "space_group": "P4/mmm", "property": "electric field gradients and quadrupole couplings", "method": {"name": "r²SCAN", "program": "our DFT code", "known_error": "In our tests on 74 crystals, 83 quadrupole couplings of various elements lay typically 10% from the measured ones, and within 25% four times in five, though small ones can be far off."}, "notes": ["The gradients are for atoms at rest. Vzz is the tensor's principal value of largest size. A coupling is the size of eQVzz/h, for the isotope's tabulated quadrupole moment Q (Stone, IAEA, INDC(NDS)-0833, 2021).", "The gradient at Ni is less sure than the known error says. In our repeats of gradients over 0.3 × 10²¹ V/m² that passed our other checks, our DFT code's and VASP's sizes differed by over a quarter at 17 of 48 sites of Ni and 12 of 44 of Ir, against 4% of all others."], "caution": "Some of these results are doubtful; see the notes after them.", "structure": {"cell": {"a": 2.977, "c": 5.76}, "sites": [["Ni", "1a", 0, 0, 0], ["Rh", "1b", 0, 0, 0.5], ["Ga", "2h", 0.5, 0.5, 0.2361]], "relaxed_in": "r²SCAN", "starting_structure": "a calculated one from the Alexandria database"}, "values": {"sites": {"Ni": {"Vzz_1e21_V_per_m2": -1.09, "asymmetry": 0.0, "isotope": "61Ni", "quadrupole_coupling_size_MHz": 4.25, "highest_NQR_line_MHz": 2.13}, "Rh": {"Vzz_1e21_V_per_m2": 1.74, "asymmetry": 0.0}, "Ga": {"Vzz_1e21_V_per_m2": -0.36, "asymmetry": 0.0, "Vzz_axis": "along c (towards a neighbouring Ga)", "isotope": "69Ga", "quadrupole_coupling_size_MHz": 1.48, "highest_NQR_line_MHz": 0.739}}}, "ground_state": {"method": "r²SCAN", "program": "our DFT code", "energy_above_hull_meV_per_atom": 47, "magnetic_order": "none"}, "notes_on_the_results": {"notes": ["By Löwdin's projections, Ga's p orbital along the axis of Vzz holds 0.77 electrons, and the two across it 0.78 each on average. These counts move charge from anions to cations, so they compare only between sites with like neighbours, and to about 0.03 electron. In our tests an imbalance of under 0.2 electron followed the gradient poorly.", "At Ni and Rh, a coarser mesh of k-points may change the gradient by up to a quarter, or by 0.04 × 10²¹ V/m² where it is small."]}, "run_times": {"this_property": ["Our DFT code, r²SCAN single point with electric field gradients (4 atoms, 20,184 k-points): 22 s on 16 vCPUs (AMD EPYC).", "Our DFT code, r²SCAN single point with electric field gradients (4 atoms, 7,744 k-points): 33 s on 4 vCPUs (AMD EPYC).", "Our DFT code, r²SCAN single point (4 atoms, 3,872 k-points): 21 s on 4 vCPUs (AMD EPYC).", "Together these used 9.5 vCPU-minutes."]}}